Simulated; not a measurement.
{"material": "TiN on 4H-SiC(000-1)", "family": "contacts to silicon carbide", "design": {"semiconductor": "4H-SiC", "face": "(000-1)", "contact": "TiN"}, "name": "TiN on 4H-SiC(000-1)", "semiconductor": "4H-SiC", "semiconductor_face": "(000-1)", "contact": "TiN", "contact_structure": "rock salt", "contact_space_group": "Fm-3m", "spin": "none, so any magnetic order is left out", "terminating_element": null, "segregated_element": null, "method": "Periodic cells of alternating semiconductor and contact, each with two interfaces and its own orientation of the contact, which takes the strain. The learned potential PET-MAD chose each cell's endings and arrangement. Our DFT code then relaxed all but the semiconductor's middle in r²SCAN (PAW, 480 eV). A barrier joins r²SCAN's Fermi level to the bulk's HSE06 band edges through the electrostatic potential in that middle, with spin–orbit coupling in the valence edge. It is the named face's, and the interface energy is the mean of that face's and the opposite one's. The interface energy is against the bulk semiconductor and the strained contact, whose strain energy is the learned potential's, at the chemical potentials given, which are in the middle of any range that is left free, and against the pure element for any added atoms. That with no reservoir has each cell at the potentials that favour it least, of those that the two crystals allow. A relaxation has settled once its forces are under 0.12 eV/Å and the next step promises under 0.03 eV, or once they are under 0.35 eV/Å and two steps have gained under 0.03 eV.", "check_against_measurements": {"summary": "This method failed its comparison with measurements on such contacts. Against 8 published barriers of cleanly laid or reacted contacts on bare 6H-SiC, it was 0.39 eV off (root mean square), and 0.18 eV too high on average. Seven more, on oxygen-covered 3C-SiC, were 0.71 eV too low. Over all 15, the difference between two contacts was 0.51 eV off, which is worse than the 0.41 eV of predicting none, and had the right sign in only 12 of 23 pairs that differ by 0.2 eV or more. Most compounds, and interface energies, are unchecked. The calculated gaps are 0.11 to 0.14 eV under the measured ones in Hara's thesis (Kyoto University). So these values are this method's, and aren't known to be a real contact's.", "properties": {}}, "notes": ["with one cell, the barrier is that of the arrangement found, and another search could give a different one", "on this polar face the barrier is rough, as the potential's slope in the semiconductor's middle is followed in a straight line to the face", "every interface is clean and at 0 K; the search lets the outer 3 to 4 Å of each crystal mix, which for a reactive metal can take up most or all of the contact, as that may be only 11 Å thick", "the search is short and can miss the lowest arrangement, and the barriers have no image lowering or band bending", "the k-mesh is shifted to leave out the zone's centre, so states at a band's very edge aren't sampled; a negative barrier means that the Fermi level lies in the band, and its size is rough", "VASP supplied the band edges' small steps from the k-mesh to the true extrema, and the spin–orbit shift", "the search could add or remove outer atoms, so the element that meets the contact needn't be the one that usually ends this face"], "electron_barrier_eV": 0.35, "hole_barrier_eV": 2.79, "hse06_band_gap_eV": 3.14, "interface_energy_J_per_m2": 1.0, "interface_energy_with_no_reservoir_J_per_m2": 1.0, "values_are": "means over the cells", "cells_without_a_result": 0, "barrier_standard_error_eV": 0.27, "barrier_standard_error_is": "from the 0.27 eV by which such a contact's cells usually scatter", "chemical_potentials_against_the_elements_eV": {"Si": -0.36, "C": -0.36, "Ti": -1.95, "N": -1.95}, "cells": [{"contact_face": "(111)", "contact_strains_percent": [2.8, 2.8], "area_angstrom2": 24.6, "formula": "C27N18Si27Ti18", "electron_barrier_eV": 0.35, "hole_barrier_eV": 2.79, "interface_energy_J_per_m2": 1.0, "rough_electron_barrier_at_the_opposite_face_eV": 1.77, "k_mesh": [6, 6, 1], "largest_force_eV_per_angstrom": 0.032, "relaxation_settled": true, "thickest_mixed_layer_angstrom": 0.0, "contact_atoms": 36, "contact_atoms_over_3.6_angstrom_from_the_semiconductors": 24, "structure_from_the_learned_potential": {"lattice_angstrom": [[4.614, 2.664, 0.0], [-4.614, 2.664, 0.0], [-0.004, -1.788, 37.194]], "species": ["N", "N", "N", "Ti", "Ti", "Ti", "N", "N", "N", "Si", "Si", "Si", "C", "C", "C", "Si", "Si", "Si", "C", "C", "C", "Si", "Si", "Si", "C", "C", "C", "Si", "Si", "Si", "C", "C", "C", "Si", "Si", "Si", "C", "C", "C", "Si", "Si", "Si", "C", "C", "C", "Si", "Si", "Si", "C", "C", "C", "Si", "Si", "Si", "C", "C", "C", "Si", "Si", "Si", "C", "C", "C", "Ti", "Ti", "Ti", "N", "N", "N", "Ti", "Ti", "Ti", "N", "N", "N", "Ti", "Ti", "Ti", "N", "N", "N", "Ti", "Ti", "Ti", "N", "N", "N", "Ti", "Ti", "Ti"], "cartesian_positions_angstrom": [[0.003, 3.557, -14.423], [-3.073, 3.557, -14.423], [-1.535, 0.893, -14.423], [-1.537, 4.445, -13.194], [0.001, 1.781, -13.194], [-3.075, 1.781, -13.194], [-4.612, 2.667, -12.126], [-1.536, 2.667, -12.126], [1.54, 2.667, -12.126], [-4.613, 2.667, -10.392], [-1.538, 2.667, -10.392], [1.538, 2.668, -10.392], [-1.538, 0.891, -9.765], [-0.001, 3.555, -9.765], [-3.076, 3.555, -9.765], [3.076, 3.555, -7.874], [-3.075, 3.555, -7.874], [0.001, 3.554, -7.874], [1.538, 4.443, -7.249], [0.0, 1.778, -7.249], [-1.537, 4.443, -7.25], [0.002, 1.778, -5.354], [1.539, 4.442, -5.354], [-1.536, 4.442, -5.354], [1.54, 0.89, -4.72], [-1.537, 0.89, -4.72], [0.002, 3.553, -4.72], [1.538, 0.888, -2.832], [-1.538, 0.888, -2.832], [0.0, 3.552, -2.832], [-1.538, 2.664, -2.209], [0.0, 0.0, -2.209], [1.538, 2.664, -2.209], [-1.538, 2.664, -0.315], [0.0, 0.0, -0.315], [1.538, 2.664, -0.315], [1.538, 0.888, 0.315], [-1.538, 0.888, 0.315], [0.0, 3.552, 0.315], [1.538, 0.888, 2.203], [-1.538, 0.888, 2.203], [0.0, 3.552, 2.203], [0.0, 1.776, 2.826], [1.538, 4.44, 2.826], [-1.538, 4.44, 2.826], [-0.0, 1.776, 4.715], [1.538, 4.438, 4.715], [-1.538, 4.439, 4.715], [1.538, 0.887, 5.355], [-1.538, 0.887, 5.356], [-0.0, 3.551, 5.357], [1.537, 0.885, 7.227], [-0.001, 3.549, 7.228], [-1.539, 0.885, 7.228], [-0.001, -0.003, 7.865], [-1.539, 2.661, 7.865], [1.537, 2.66, 7.865], [-4.612, 2.661, 9.741], [1.54, 2.661, 9.741], [-1.536, 2.661, 9.741], [-3.074, 3.548, 10.425], [-1.536, 0.885, 10.425], [0.002, 3.548, 10.425], [-1.538, 4.434, 12.069], [-0.0, 1.77, 12.069], [-3.076, 1.77, 12.069], [1.537, 2.657, 13.162], [-1.539, 2.657, 13.162], [-4.614, 2.657, 13.162], [-3.079, 3.545, 14.331], [-0.003, 3.545, 14.331], [3.073, 3.545, 14.331], [-0.0, 1.769, 15.58], [1.537, 4.433, 15.58], [-1.538, 4.433, 15.58], [-4.617, 2.659, 16.787], [1.535, 2.659, 16.787], [-1.541, 2.659, 16.787], [-0.001, 3.545, 17.97], [-3.076, 3.545, 17.97], [3.075, 3.545, 17.97], [-0.003, 1.77, 19.18], [-3.079, 1.77, 19.18], [-1.541, 4.434, 19.18], [-0.001, 5.32, 20.37], [1.537, 2.657, 20.37], [-1.539, 2.657, 20.37], [-0.003, 3.546, 21.566], [-3.079, 3.546, 21.566], [-1.541, 0.882, 21.566]]}, "structure_relaxed_in_r2scan": {"lattice_angstrom": [[4.614, 2.664, 0.0], [-4.614, 2.664, 0.0], [-0.001, -1.782, 37.183]], "species": ["N", "N", "N", "Ti", "Ti", "Ti", "N", "N", "N", "Si", "Si", "Si", "C", "C", "C", "Si", "Si", "Si", "C", "C", "C", "Si", "Si", "Si", "C", "C", "C", "Si", "Si", "Si", "C", "C", "C", "Si", "Si", "Si", "C", "C", "C", "Si", "Si", "Si", "C", "C", "C", "Si", "Si", "Si", "C", "C", "C", "Si", "Si", "Si", "C", "C", "C", "Si", "Si", "Si", "C", "C", "C", "Ti", "Ti", "Ti", "N", "N", "N", "Ti", "Ti", "Ti", "N", "N", "N", "Ti", "Ti", "Ti", "N", "N", "N", "Ti", "Ti", "Ti", "N", "N", "N", "Ti", "Ti", "Ti"], "cartesian_positions_angstrom": [[-0.0, 3.553, -14.405], [-3.076, 3.553, -14.405], [-1.538, 0.89, -14.405], [-1.538, 4.447, -13.188], [-0.0, 1.783, -13.188], [-3.076, 1.783, -13.188], [-4.614, 2.664, -12.122], [-1.538, 2.664, -12.122], [1.538, 2.664, -12.122], [-4.614, 2.662, -10.381], [-1.538, 2.662, -10.381], [1.538, 2.663, -10.381], [-1.538, 0.887, -9.755], [-0.0, 3.55, -9.756], [-3.076, 3.551, -9.755], [3.075, 3.551, -7.871], [-3.076, 3.55, -7.871], [-0.001, 3.55, -7.871], [1.537, 4.438, -7.239], [-0.0, 1.774, -7.239], [-1.538, 4.439, -7.239], [0.0, 1.775, -5.352], [1.538, 4.439, -5.352], [-1.538, 4.439, -5.352], [1.538, 0.887, -4.714], [-1.538, 0.888, -4.715], [-0.0, 3.551, -4.715], [1.538, 0.888, -2.832], [-1.538, 0.888, -2.832], [0.0, 3.552, -2.832], [-1.538, 2.664, -2.209], [0.0, 0.0, -2.209], [1.538, 2.664, -2.209], [-1.538, 2.664, -0.315], [0.0, 0.0, -0.315], [1.538, 2.664, -0.315], [1.538, 0.888, 0.315], [-1.538, 0.888, 0.315], [0.0, 3.552, 0.315], [1.538, 0.888, 2.203], [-1.538, 0.888, 2.203], [0.0, 3.552, 2.203], [0.0, 1.776, 2.826], [1.538, 4.44, 2.826], [-1.538, 4.44, 2.826], [-0.0, 1.775, 4.715], [1.537, 4.439, 4.716], [-1.54, 4.439, 4.715], [1.537, 0.887, 5.355], [-1.538, 0.888, 5.354], [-0.002, 3.551, 5.354], [1.537, 0.887, 7.237], [-0.0, 3.552, 7.236], [-1.539, 0.888, 7.236], [-0.001, 0.0, 7.866], [-1.537, 2.664, 7.866], [1.537, 2.663, 7.866], [-4.614, 2.665, 9.756], [1.538, 2.665, 9.756], [-1.538, 2.665, 9.756], [-3.076, 3.553, 10.418], [-1.538, 0.889, 10.418], [-0.0, 3.553, 10.418], [-1.538, 4.442, 12.079], [-0.0, 1.778, 12.079], [-3.076, 1.778, 12.079], [1.538, 2.665, 13.17], [-1.538, 2.665, 13.17], [-4.614, 2.665, 13.17], [-3.076, 3.557, 14.336], [-0.001, 3.557, 14.336], [3.075, 3.557, 14.336], [-0.001, 1.777, 15.576], [1.537, 4.441, 15.576], [-1.538, 4.441, 15.576], [-4.614, 2.66, 16.786], [1.537, 2.66, 16.786], [-1.539, 2.66, 16.786], [-0.001, 3.547, 17.97], [-3.077, 3.547, 17.97], [3.075, 3.547, 17.97], [-0.001, 1.767, 19.166], [-3.077, 1.767, 19.166], [-1.539, 4.431, 19.166], [-0.001, 5.321, 20.368], [1.537, 2.657, 20.368], [-1.539, 2.657, 20.368], [-0.001, 3.546, 21.58], [-3.077, 3.546, 21.58], [-1.539, 0.882, 21.58]]}}], "run_times": ["structure search with the learned potential PET-MAD, 2 runs (90 to 209 atoms): 578 to 1,139 s each on 16 vCPUs (AMD EPYC).", "r²SCAN relaxation in our DFT code (90 atoms): 119 s on 16 vCPUs (AMD EPYC).", "r²SCAN single point in our DFT code (90 atoms): 164 s on 16 vCPUs (AMD EPYC)."]}